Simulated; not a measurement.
{"title": "N₂(g) → N₂*, at an atom of a step's edge and a top atom bonded to it (bare C and bare Si) on otherwise H-covered 4H-SiC(0001) with bilayer steps", "sort": "addition to dangling bonds", "process": "epitaxy on 4H-SiC from the vapour, or its doping, pretreatment or contamination", "equation": "N₂(g) → N₂*", "surface": "H-covered 4H-SiC(0001) with bilayer steps: the face that ends in Si, with a strip of the top bilayer, four zigzag chains wide, that runs along ⟨11-20⟩ and repeats every eight. The slab is two atomic layers thinner between the strips. The site is at the edge that ends in atoms with one dangling bond each. At the other edge, a top atom of Si is bonded to the lower terrace, and one of C bears two H. The terraces are far narrower than an off-axis wafer's, and only one of the polytype's two sorts of bilayer is on top. Each dangling bond bears H, except at the reacting site. The site is an atom of a step's edge and a top atom bonded to it (C and Si), which are bare. What it costs to uncover a site isn't counted. In the equation, * marks a group on the surface.", "molecules": ["nitrogen"], "series": [{"series": "addition to dangling bonds, as the site changes (reaction: N₂(g) → N₂*; crystal: 4H-SiC; face: (0001) with bilayer steps; cover of the other sites: H)", "what_changes": "the site", "here": "at an atom of a step's edge and a top atom bonded to it (bare C and bare Si)"}, {"series": "addition to dangling bonds, as the reaction changes (crystal: 4H-SiC; face: (0001) with bilayer steps; cover of the other sites: H; at an atom of a step's edge and a top atom bonded to it (bare C and bare Si))", "what_changes": "the reaction", "here": "N₂(g) → N₂*"}, {"series": "addition to dangling bonds, as the face changes (reaction: N₂(g) → N₂*; crystal: 4H-SiC; cover of the other sites: H; site: an atom of a step's edge and a top atom bonded to it)", "what_changes": "the face", "here": "(0001) with bilayer steps, at an atom of a step's edge and a top atom bonded to it (bare C and bare Si)"}], "method": {"slab": "The slab has 6 atomic layers, and was built at the bulk's r²SCAN+rVV10 lattice constants. Its lowest two layers are held, as is the underside's ending of H. The top's reconstruction and cover were chosen, and weren't tested against others. For this record DFT relaxed all but the 96 held atoms of the slab's 222 (Si₈₀C₈₀H₆₂), in a periodic cell of 12.30 by 21.30 Å at 90° (2.62 nm²) that is 22.5 Å high.", "dft": "Plane-wave PAW DFT in our DFT code, with a cutoff of 510 eV (around which the plane waves fade out), the single k-point (0.25, 0.25), Gaussian smearing of 0.02 eV and a dipole correction. Each gas is one molecule in a box, at the same cutoff. Structures were converged on r²SCAN+rVV10's own forces, to 0.03 eV/Å unless a doubt says otherwise, by our optimiser, in which a learned potential only chooses the next point. Each energy is then a single point with a search for lower electronic states, magnetic ones included. The values in HSE06-D3(BJ), rev-vdW-DF2, RPBE and ωB97M-V are such single points on r²SCAN+rVV10's structures, and not those methods' own minima or saddles. RPBE has no dispersion term, so can put a state that dispersion binds, as it does a large adsorbed molecule, far too high.", "search": "Paths were searched with the potential PET-MAD (PET-MAD-S 1.6, learned from r²SCAN without spin), with D3(BJ) added. From 1 choice of reacting atoms it relaxed 95 poses with the bonds half made, tried to climb from 1 of them to saddles, and drove the bonds from 10 other starts, and found 10 paths, repeats included. One of the lowest paths was then tried in DFT. Each saddle has a negative curvature in DFT, and was followed down on both sides. A lower path, or another reaction altogether, may exist. Any barrier between the gas and the path's start wasn't searched for in DFT.", "zero_point_terms": "They are harmonic, from the vibrations of 12 atoms at and around the reacting bonds, with all the others held. Each is for r²SCAN+rVV10's own states, and needn't suit a method whose value is between others.", "warnings": "The optimiser's points go through the program's interface for dynamics, which can warn of a trajectory's energy whenever the search jumps to an unrelated structure. A real change of electronic state at a given structure shows against its single point, and is then listed as a doubt."}, "known_errors": ["This sort of step missed our check against measurements. Against the measured activation energy of acetylene's sticking on Si(001), with zero-point terms added and the lowest of our mechanisms, r²SCAN+rVV10 was 0.50 eV too low (311% of its size). On the same structures the error was 0.48 eV (302%) in HSE06-D3(BJ), 0.41 eV (255%) in rev-vdW-DF2, 0.01 eV (6%) in RPBE. An apparent activation energy of sticking is only a rough measure of the saddle's energy from the gas.", "In 94 random steps of this kind, a second search with two to four times the tries found a path more than 0.1 eV lower, or one with no barrier, in 6, where barriers averaged 1.0 eV. Six slower ones hadn't ended, and neither search can find a mechanism that wasn't among its routes.", "On our structures, mostly of non-metals, VASP's single points repeated 133 of r²SCAN+rVV10's barriers to 0.008 eV on average (1% of their mean size), and 159 reaction energies to 0.012 eV (1%). A finer k-mesh moved such values by under 0.01 eV on average (under 1%), and by 0.17 eV at most.", "Energies are electronic ones, extrapolated to no smearing, with no zero-point, thermal or entropy terms and no spin–orbit coupling. They hold for this slab and coverage, and the slab's size wasn't varied for this case."], "reacting_bonds": {"site_and_mechanism": "one N atom bonds to each site", "bonds_to_form": ["N223–C30", "N224–Si15"]}, "outcome": "One saddle was found on the path.", "values": [{"quantity": "barrier", "definition": "The energy of the saddle less that of the path's start.", "eV": {"r²SCAN+rVV10": 1.18, "HSE06-D3(BJ)": 1.28, "rev-vdW-DF2": 1.06, "RPBE": 1.24, "ωB97M-V": 1.55}, "agreement": "The slab's 4 methods with dispersion span 0.49 eV, or 42% of r²SCAN+rVV10's value.", "zero_point_term_to_add_eV": {"r²SCAN+rVV10": 0.03}}, {"quantity": "saddle's energy from the gas", "definition": "The energy of the saddle less that of the reactants apart. It's negative where the saddle lies below the gas's level.", "eV": {"r²SCAN+rVV10": 0.92, "HSE06-D3(BJ)": 1.02, "rev-vdW-DF2": 0.87, "RPBE": 1.36, "ωB97M-V": 1.3}, "agreement": "The slab's 4 methods with dispersion agree on the sign, and span 0.43 eV, or 47% of r²SCAN+rVV10's value. RPBE, without dispersion, has the same sign as r²SCAN+rVV10.", "zero_point_term_to_add_eV": {"r²SCAN+rVV10": 0.06}}, {"quantity": "reverse barrier", "definition": "The energy of the saddle less that of the path's end.", "eV": {"r²SCAN+rVV10": 0.09, "HSE06-D3(BJ)": 0.19, "rev-vdW-DF2": 0.1, "RPBE": 0.05, "ωB97M-V": 0.21}, "agreement": "The slab's 4 methods with dispersion span 0.12 eV.", "zero_point_term_to_add_eV": {"r²SCAN+rVV10": -0.03}}, {"quantity": "largest rise", "definition": "Each method's own largest rise from one state to a later one, between the reactants and the products, among the states that it calculated. In r²SCAN+rVV10 it's from the path's start to the saddle.", "eV": {"r²SCAN+rVV10": 1.18, "HSE06-D3(BJ)": 1.28, "rev-vdW-DF2": 1.06, "RPBE": 1.36, "ωB97M-V": 1.55}, "agreement": "The slab's 4 methods with dispersion span 0.49 eV, or 42% of r²SCAN+rVV10's value.", "zero_point_term_to_add_eV": {"r²SCAN+rVV10": 0.03}}, {"quantity": "adsorption energy", "definition": "The energy of the path's start less that of the reactants apart. It's negative where the gas binds, before it reacts. Only places near the reacting sites were searched.", "eV": {"r²SCAN+rVV10": -0.25, "HSE06-D3(BJ)": -0.26, "rev-vdW-DF2": -0.19, "RPBE": 0.12, "ωB97M-V": -0.26}, "agreement": "The slab's 4 methods with dispersion agree on the sign, and span 0.07 eV, or 28% of r²SCAN+rVV10's value. RPBE, without dispersion, has the opposite sign to r²SCAN+rVV10.", "zero_point_term_to_add_eV": {"r²SCAN+rVV10": 0.04}}, {"quantity": "reaction energy", "definition": "The energy of the path's end less that of the reactants apart. It's negative where the step releases energy. The product is the minimum in which this path ends, and may not be the lowest.", "eV": {"r²SCAN+rVV10": 0.84, "HSE06-D3(BJ)": 0.83, "rev-vdW-DF2": 0.76, "RPBE": 1.31, "ωB97M-V": 1.09}, "agreement": "The slab's 4 methods with dispersion agree on the sign, and span 0.33 eV, or 39% of r²SCAN+rVV10's value. RPBE, without dispersion, has the same sign as r²SCAN+rVV10.", "zero_point_term_to_add_eV": {"r²SCAN+rVV10": 0.09}}], "rate_constants": {"about": "log₁₀ of rates in s⁻¹ over one saddle at one site, by harmonic transition-state theory. Each takes its method's energies, and r²SCAN+rVV10's quantum vibrations of the atoms that the zero-point terms cover, with those under 50 cm⁻¹ raised to that. The spread is that of the methods with dispersion. It isn't the whole error, since tunnelling, other paths, anharmonic motion and the other atoms' entropy are left out. None is given where a barrier is too low for the theory, or from a molecule that the method binds by under 3kT. They haven't been checked against measurements, and aren't rates of growth or etching.", "tables": [{"of": "From the gas over the saddle. It's for a free site and an ideal gas at 1 Torr, and holds while adsorbed molecules mostly desorb again. None is given where they would mostly fill the site.", "rates": [{"celsius": 1100, "log10_per_second": {"r²SCAN+rVV10": -1.8, "HSE06-D3(BJ)": -2.1, "rev-vdW-DF2": -1.6, "RPBE": -3.4, "ωB97M-V": -3.1}, "spread_in_decades": 1.5}, {"celsius": 1350, "log10_per_second": {"r²SCAN+rVV10": -1.2, "HSE06-D3(BJ)": -1.4, "rev-vdW-DF2": -1.0, "RPBE": -2.5, "ωB97M-V": -2.3}, "spread_in_decades": 1.3}, {"celsius": 1600, "log10_per_second": {"r²SCAN+rVV10": -0.7, "HSE06-D3(BJ)": -0.9, "rev-vdW-DF2": -0.5, "RPBE": -1.9, "ωB97M-V": -1.7}, "spread_in_decades": 1.2}]}, {"of": "Backwards from the path's end over the saddle.", "rates": [{"celsius": 1100, "log10_per_second": {"r²SCAN+rVV10": null, "HSE06-D3(BJ)": 12.4, "rev-vdW-DF2": null, "RPBE": null, "ωB97M-V": 12.3}}, {"celsius": 1350, "log10_per_second": {"r²SCAN+rVV10": null, "HSE06-D3(BJ)": 12.5, "rev-vdW-DF2": null, "RPBE": null, "ωB97M-V": 12.4}}, {"celsius": 1600, "log10_per_second": {"r²SCAN+rVV10": null, "HSE06-D3(BJ)": 12.5, "rev-vdW-DF2": null, "RPBE": null, "ωB97M-V": 12.5}}]}]}, "states": {"about": "All of these are r²SCAN+rVV10's, unless a key names another method. An atom's number is its place in the cell, and a bonded neighbour is any atom within about 1.3 times the sum of the covalent radii, which at a saddle can be a mere contact. Energies count from the surface before the step, with any arriving gas far away. An imaginary wavenumber is from DFT's curvature along a direction that the optimiser's model gave, so its size is a lower limit. Stiff vibrations are the harmonic ones above 1300 cm⁻¹, of the atoms around the reacting bonds alone. Bader's charges are left out where their basins were doubtful, and on a slab with covalent bonds between like atoms, where their signs can mislead. Löwdin's are on another scale, and are too positive by the electrons that their orbitals miss, as their mean shows. A slab's gap and edges are those of the whole thin slab at its k-points, surface states and underside included, so they aren't the material's own. Those points omit Γ, so they can overstate even the slab's gap, and serve only to compare states. Where a molecule has no bound empty level, its LUMO is a state of its box. The dipole is the whole cell's, and is positive where its positive end is on top.", "in_order": [{"state": "the surface before the step", "is": "a minimum", "stiff_vibrations_per_cm": [2165, 3042], "bonded_neighbours_Å": {"Si15": "C30 1.73, C31 1.83, C27 1.84", "C30": "Si15 1.73, Si14 1.83, Si46 1.84"}, "loewdin_charges_e": {"Si15": 1.16, "C30": -1.04, "mean of all atoms": 0.04}, "gap_eV": {"r²SCAN+rVV10": 2.05, "HSE06-D3(BJ)": 2.69}, "band_edges_from_the_vacuum_eV": {"r²SCAN+rVV10": {"highest_filled": -5.47, "lowest_empty": -3.43}, "HSE06-D3(BJ)": {"highest_filled": -5.84, "lowest_empty": -3.14}}, "dipole_e_Å": -2.35}, {"state": "the arriving gas", "is": "a molecule of N₂", "stiff_vibrations_per_cm": [2432], "bonded_neighbours_Å": {"N223": "N224 1.09", "N224": "N223 1.09"}, "loewdin_charges_e": {"N223": 0.1, "N224": 0.1, "mean of all atoms": 0.1}, "homo_lumo_gap_eV": {"r²SCAN+rVV10": 9.16, "HSE06-D3(BJ)": 10.84}}, {"state": "the path's start", "is": "a minimum", "energy_eV": -0.25, "lengths_Å": {"N223–C30": 3.92, "N224–Si15": 2.23}, "stiff_vibrations_per_cm": [2135, 2394, 3030], "bonded_neighbours_Å": {"Si15": "C30 1.74, C31 1.84, C27 1.85, N224 2.23", "C30": "Si15 1.74, Si14 1.82, Si46 1.83", "N223": "N224 1.09", "N224": "N223 1.09, Si15 2.23"}, "loewdin_charges_e": {"Si15": 1.17, "C30": -1.07, "N223": 0.2, "N224": 0.13, "mean of all atoms": 0.04}, "gap_eV": {"r²SCAN+rVV10": 1.86, "HSE06-D3(BJ)": 2.82}, "dipole_e_Å": -2.11}, {"state": "the saddle", "is": "a saddle", "energy_eV": 0.92, "lengths_Å": {"N223–C30": 1.85, "N224–Si15": 1.87}, "imaginary_wavenumber_per_cm": 190, "stiff_vibrations_per_cm": [1620, 2185, 3033], "bonded_neighbours_Å": {"Si15": "C30 1.83, C31 1.86, C27 1.86, N224 1.87, N223 2.28", "C30": "Si15 1.83, Si14 1.85, Si46 1.86, N223 1.85", "N223": "N224 1.20, C30 1.85, Si15 2.28", "N224": "N223 1.20, Si15 1.87"}, "loewdin_charges_e": {"Si15": 1.2, "C30": -0.81, "N223": 0.02, "N224": -0.2, "mean of all atoms": 0.04}, "gap_eV": {"r²SCAN+rVV10": 2.59, "HSE06-D3(BJ)": 3.51}, "dipole_e_Å": -2.57}, {"state": "the path's end", "is": "a minimum", "energy_eV": 0.84, "lengths_Å": {"N223–C30": 1.55, "N224–Si15": 1.88}, "stiff_vibrations_per_cm": [1471, 2198, 3033], "bonded_neighbours_Å": {"Si15": "C30 1.86, C31 1.87, C27 1.87, N224 1.88, N223 2.27", "C30": "N223 1.55, Si15 1.86, Si46 1.88, Si14 1.88", "N223": "N224 1.25, C30 1.55, Si15 2.27", "N224": "N223 1.25, Si15 1.88"}, "loewdin_charges_e": {"Si15": 1.13, "C30": -0.71, "N223": -0.02, "N224": -0.27, "mean of all atoms": 0.04}, "gap_eV": {"r²SCAN+rVV10": 2.51, "HSE06-D3(BJ)": 3.54}, "dipole_e_Å": -2.64, "other_bonds_since_the_reactants": "Si15–N223 formed"}]}, "structures": {"about": "Positions in Å of the reacting groups and the atoms that hold them, with the vacuum along +z. The slab is periodic in its plane, so two bonded atoms may be printed a cell apart. The minima and saddles are r²SCAN+rVV10's.", "the path's start": "Si14 3.11 8.80 12.73; Si15 6.09 8.81 12.47; C27 6.16 6.99 12.14; C30 4.60 9.66 12.12; C31 7.69 9.64 12.12; Si46 4.61 9.77 10.29; N223 5.93 9.02 15.76; N224 6.11 8.83 14.70", "the saddle": "Si14 3.07 8.76 12.74; Si15 6.13 8.78 12.65; C27 6.17 6.97 12.17; C30 4.59 9.61 12.10; C31 7.69 9.62 12.10; Si46 4.59 9.78 10.25; N223 5.07 10.54 13.63; N224 5.84 9.80 14.18", "the path's end": "Si14 3.06 8.74 12.73; Si15 6.14 8.77 12.69; C27 6.18 6.97 12.18; C30 4.59 9.62 12.11; C31 7.70 9.61 12.09; Si46 4.59 9.79 10.24; N223 4.93 10.60 13.25; N224 5.73 10.04 14.02"}, "run_times": ["relaxations with the learned potential PET-MAD and D3(BJ) (222 atoms): 56 s on 8 vCPUs (AMD EPYC).", "search for the step's paths with the learned potential PET-MAD and D3(BJ) (224 atoms): 1,300 s on 16 vCPUs (Intel Xeon).", "r²SCAN+rVV10 relaxation in our DFT code, with the learned potential PET-MAD choosing the steps, 3 runs (222 to 224 atoms): 125 to 315 s each on 16 vCPUs (AMD EPYC).", "r²SCAN+rVV10 single point in our DFT code, with a search for lower electronic states, 6 runs (222 to 224 atoms): 123 to 304 s each on 16 vCPUs (AMD EPYC).", "r²SCAN+rVV10 relaxation of a molecule in our DFT code, with the learned potential PET-MAD choosing the steps (2 atoms): 23 s on 8 vCPUs (AMD EPYC).", "r²SCAN+rVV10 single point of a molecule in our DFT code, with a search for lower electronic states (2 atoms): 21 s on 8 vCPUs (AMD EPYC).", "r²SCAN+rVV10 search for saddles and their ends in our DFT code, with the learned potential PET-MAD choosing the steps (224 atoms): 969 s on 16 vCPUs (AMD EPYC).", "rev-vdW-DF2 single point of a molecule in our DFT code, with a search for lower electronic states (2 atoms): 19 s on 8 vCPUs (AMD EPYC).", "RPBE single point of a molecule in our DFT code, with a search for lower electronic states (2 atoms): 11 s on 8 vCPUs (AMD EPYC).", "HSE06-D3(BJ) single point of a molecule in our DFT code, with a search for lower electronic states (2 atoms): 18 s on 8 vCPUs (AMD EPYC).", "ωB97M-V single point of a molecule in our DFT code, with a search for lower electronic states (2 atoms): 45 s on 8 vCPUs (AMD EPYC).", "rev-vdW-DF2 single point in our DFT code, with a search for lower electronic states (222 atoms): 130 s on 16 vCPUs (AMD EPYC).", "RPBE single point in our DFT code, with a search for lower electronic states (222 atoms): 99 s on 16 vCPUs (AMD EPYC).", "HSE06-D3(BJ) single point in our DFT code, with a search for lower electronic states (222 atoms): 28 s on one H200.", "ωB97M-V single point in our DFT code, with a search for lower electronic states (222 atoms): 86 s on one H200.", "rev-vdW-DF2 single points on 3 structures in our DFT code, with a search for lower electronic states (224 atoms): 281 s on 16 vCPUs (AMD EPYC).", "RPBE single points on 3 structures in our DFT code, with a search for lower electronic states (224 atoms): 194 s on 16 vCPUs (AMD EPYC).", "HSE06-D3(BJ) single points on 3 structures in our DFT code, with a search for lower electronic states (224 atoms): 66 s on one H200.", "ωB97M-V single points on 3 structures in our DFT code, with a search for lower electronic states (224 atoms): 226 s on one H200.", "r²SCAN+rVV10 force constants by finite differences in our DFT code, 4 runs (222 to 224 atoms): 876 to 1,568 s each on 16 vCPUs (AMD EPYC).", "r²SCAN+rVV10 force constants by finite differences in our DFT code (2 atoms): 45 s on 8 vCPUs (AMD EPYC)."]}